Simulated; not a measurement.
{"formula": "CsAlP2Se3S4", "space_group": "C2", "property": "spin–orbit splittings at the band edges", "method": {"name": "r²SCAN with spin–orbit coupling", "program": "dft", "known_error": "In our tests on 11 semiconductors with no atom heavier than tellurium, r²SCAN's split-off energies were typically 5% under the measured ones (in Carrier and Wei, arXiv:cond-mat/0403409), while its gaps are usually too narrow, and its spin splittings have had only one test against measurement (Sakano et al., arXiv:1205.3005)."}, "notes": ["The bands, and so the gap, were made self-consistent with spin–orbit coupling, with no atom moved.", "Coordinates of k are in the reciprocal axes of the conventional cell.", "The remaining notes are on the crystal's structure and ground state.", "The gap in r²SCAN+rVV10 is typically 20 to 30% too narrow, by our tests."], "values": {"r²SCAN_gap_without_the_coupling_eV": 2.45, "r²SCAN_gap_with_the_coupling_eV": 2.42, "valence_top_at": "near k = (0, 0.33, 0)", "conduction_bottom_at": "near k = (0, 0, 0.04)", "valence_spin_splitting_meV": 46, "conduction_spin_splitting_meV": 8, "conduction_spin_splitting_coefficient_α_eV_Å": 0.12}, "structure": {"cell": {"a": 8.81, "b": 9.847, "c": 6.853, "beta": 94.33}, "sites": [["Cs", "2a", 0, 0, 0], ["Al", "2b", 0, 0.6127, 0.5], ["P", "4c", 0.2035, 0.2552, 0.5756], ["Se", "2b", 0, 0.1139, 0.5], ["Se", "4c", 0.1334, 0.4351, 0.729], ["S", "4c", 0.1658, 0.6346, 0.2381], ["S", "4c", 0.174, 0.7795, 0.6598]], "relaxed_in": "r²SCAN+rVV10", "starting_structure": "a calculated one from the Open Quantum Materials Database"}, "ground_state": {"method": "r²SCAN+rVV10", "program": "dft", "energy_above_hull_meV_per_atom": 3, "magnetic_order": "none"}, "notes_on_the_results": {"notes": ["Without the coupling, neither edge is a threefold level that lies clear of the other bands, so no split-off energy is given.", "Spins at the valence edge: the band's two branches lie 46 meV apart, with their spins along [0 1 0]. The edge is a valley away from the k-points at which time reversal makes them meet, so it has no linear coefficient. Of such points the band comes nearest to the edge at Γ, 67 meV lower, near which its branches part by 2αk, with α of 0.28 eV Å along [0 1 0], 0.16 roughly along [3 0 1], and next to nothing at right angles to both.", "Spins at the conduction edge: the band's two branches lie 7.6 meV apart. The edge lies 0.038 Å⁻¹ from Γ, where time reversal makes them meet, and under 1 meV lower than the band there. Near Γ they part by 2αk, with a linear coefficient α of 0.12 eV Å roughly along [2 0 3], 0.05 roughly along [1 0 −1], and next to nothing at right angles to both. The spins turn the opposite way to k as k goes round the point, in Dresselhaus's pattern. Their component along any one axis makes up at most 84% of their squared length, with each direction of k weighted by its splitting squared. Rashba's pattern makes up 12% of the spins' squared length, with the same weights."]}, "run_times": {"this_property": ["r²SCAN single point, 2 runs (11 atoms): 16 s (36 k-points) and 37 s (144 k-points) on 4 vCPUs (Intel Xeon).", "r²SCAN single point with band energies (11 atoms, 36 k-points, bands at 85 k-points): 30 s on 16 vCPUs (Intel Xeon).", "r²SCAN single point with band energies (11 atoms, 36 k-points, bands at 14 k-points): 31 s on 4 vCPUs (Intel Xeon).", "r²SCAN+SOC single point with band energies (11 atoms, 36 k-points, with a search for the band edges over many further k-points): 57 s on 16 vCPUs (Intel Xeon).", "Together these used 29 vCPU-minutes."]}}